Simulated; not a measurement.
{"series": "Core levels after adsorption of BuNH2 on the metals, nitrides and oxides that meet in selective deposition", "what_changes": "the surface", "about": "These values are gathered from the members' own records, and the series may have further members that aren't given here. A pair of members is compared in the methods that have both. The methods disagree on it if two put it in opposite orders, each by more than any stated margin, and it's otherwise too close to tell if one is within that margin. Signs are counted likewise. A percentage is null where the mean size is within the margin. Agreement between methods doesn't show that they're right.", "quantities": [{"quantity": "N 1s binding energy from the Fermi level, in eV", "methods_and_checks": ["Plane-wave PAW DFT in VASP 6.6.1, as the difference of total energies with and without a core hole, corrected on a surface for the hole's periodic images. Each functional takes the same structure, which r²SCAN+rVV10 in our DFT code relaxed, mostly from a learned potential's proposal. Each element's binding energies are tied to one measured line, so the functionals' agreement on their size shows little, and it's their changes between members that test them. The runs have a frozen core, and on our test molecules r²SCAN's 2p shifts of Al, Si, P and S were on average 6 to 7% larger than all-electron PySCF's, by up to 0.6 eV, and some metals' were off by as large a share or more. A small shift whose initial- and final-state parts nearly cancel can be off by a larger one. A member with unlike atoms of an element gives the sort that its note names. Unless the quantity names an element, that atom can be of another element from one member to the next, as the one that binds comes first. Outside metals each face has its own zero, its vacuum level, so a change of binding energy between faces includes that of their potentials, and spectra wouldn't show it as it stands. Members can differ in their site and coverage, and their own records have the known errors."], "members": [{"member": "bare Cu(111)", "note": "1s of N in BuNH2, bonded to 2 H and C, and to Cu of the surface; its sort is unchecked against measurements", "r²SCAN": 399.77, "RPBE": 399.78, "PBEsol": 399.74}, {"member": "bare Co(0001)", "note": "1s of N in BuNH2, bonded to 2 H and C, and to Co of the surface; its sort is unchecked against measurements", "r²SCAN": 399.62, "RPBE": 399.7, "PBEsol": 399.67}, {"member": "bare Ru(0001)", "note": "1s of N in BuNH2, bonded to 2 H and C, and to Ru of the surface; its sort is unchecked against measurements", "r²SCAN": 399.73, "RPBE": 399.72, "PBEsol": 399.71}, {"member": "Ru(0001), with a quarter layer of O in hcp hollows (2×2)", "note": "1s of N in BuNH2, bonded to 2 H and C, and to Ru of the surface; its sort is unchecked against measurements", "r²SCAN": 399.59, "RPBE": 399.64, "PBEsol": 399.62}, {"member": "bare Mo(110)", "note": "1s of N in BuNH2, bonded to 2 H and C, and to Mo of the surface; its sort is unchecked against measurements", "r²SCAN": 399.99, "RPBE": 399.97, "PBEsol": 399.97}, {"member": "Mo(110), with half a layer of O in threefold hollows (2×1)", "note": "1s of N in BuNH2, bonded to 2 H and C, and to Mo of the surface; its sort is unchecked against measurements", "r²SCAN": 399.88, "RPBE": 399.89, "PBEsol": 399.87}, {"member": "bare W(110)", "note": "1s of N in BuNH2, bonded to 2 H and C, and to W of the surface; its sort is unchecked against measurements", "r²SCAN": 400.0, "RPBE": 400.01, "PBEsol": 400.02}, {"member": "bare TiN(100)", "note": "1s of N in BuNH2, bonded to 2 H and C, and to Ti of the surface; its own record has a doubt; its sort is unchecked against measurements. With a hole in every cell the work function is under 2 eV, so the species probably draws too many electrons.", "r²SCAN": 400.81, "RPBE": 400.72, "PBEsol": 400.7}], "agreement": {"margin": 0.1, "all methods": {"on_each_member's_sign": {"agree": 8, "disagree": 0}, "on_each_pair's_order": {"agree": 21, "disagree": 0, "too_close_to_tell": 7}}, "RPBE against r²SCAN": {"on_each_member's_sign": {"agree": 8, "disagree": 0}, "on_each_pair's_order": {"agree": 21, "disagree": 0, "too_close_to_tell": 7}, "mean_difference": 0.005, "mean_absolute_difference_as_percent_of_the_mean_size": 0.0, "mean_absolute_difference_in_changes_between_members_as_percent_of_their_mean_size": 14.1}, "PBEsol against r²SCAN": {"on_each_member's_sign": {"agree": 8, "disagree": 0}, "on_each_pair's_order": {"agree": 21, "disagree": 0, "too_close_to_tell": 7}, "mean_difference": -0.0112, "mean_absolute_difference_as_percent_of_the_mean_size": 0.0, "mean_absolute_difference_in_changes_between_members_as_percent_of_their_mean_size": 13.7}}}, {"quantity": "shift from free BuNH2's N bonded to 2 H and C, in eV", "methods_and_checks": ["Plane-wave PAW DFT in VASP 6.6.1, as the difference of total energies with and without a core hole, corrected on a surface for the hole's periodic images. Each functional takes the same structure, which r²SCAN+rVV10 in our DFT code relaxed, mostly from a learned potential's proposal. Each element's binding energies are tied to one measured line, so the functionals' agreement on their size shows little, and it's their changes between members that test them. The runs have a frozen core, and on our test molecules r²SCAN's 2p shifts of Al, Si, P and S were on average 6 to 7% larger than all-electron PySCF's, by up to 0.6 eV, and some metals' were off by as large a share or more. A small shift whose initial- and final-state parts nearly cancel can be off by a larger one. A member with unlike atoms of an element gives the sort that its note names. Unless the quantity names an element, that atom can be of another element from one member to the next, as the one that binds comes first. Outside metals each face has its own zero, its vacuum level, so a change of binding energy between faces includes that of their potentials, and spectra wouldn't show it as it stands. Members can differ in their site and coverage, and their own records have the known errors."], "members": [{"member": "bare Cu(111)", "note": "1s of N in BuNH2, bonded to 2 H and C, and to Cu of the surface; counted from free BuNH2's N bonded to 2 H and C; its sort is unchecked against measurements", "r²SCAN": -0.13, "RPBE": -0.32, "PBEsol": -0.13}, {"member": "bare Co(0001)", "note": "1s of N in BuNH2, bonded to 2 H and C, and to Co of the surface; counted from free BuNH2's N bonded to 2 H and C; its sort is unchecked against measurements", "r²SCAN": -0.12, "RPBE": -0.23, "PBEsol": -0.02}, {"member": "bare Ru(0001)", "note": "1s of N in BuNH2, bonded to 2 H and C, and to Ru of the surface; counted from free BuNH2's N bonded to 2 H and C; its sort is unchecked against measurements", "r²SCAN": 0.02, "RPBE": -0.12, "PBEsol": 0.08}, {"member": "Ru(0001), with a quarter layer of O in hcp hollows (2×2)", "note": "1s of N in BuNH2, bonded to 2 H and C, and to Ru of the surface; counted from free BuNH2's N bonded to 2 H and C; its sort is unchecked against measurements", "r²SCAN": 0.05, "RPBE": -0.05, "PBEsol": 0.12}, {"member": "bare Mo(110)", "note": "1s of N in BuNH2, bonded to 2 H and C, and to Mo of the surface; counted from free BuNH2's N bonded to 2 H and C; its sort is unchecked against measurements", "r²SCAN": -0.13, "RPBE": -0.3, "PBEsol": -0.09}, {"member": "Mo(110), with half a layer of O in threefold hollows (2×1)", "note": "1s of N in BuNH2, bonded to 2 H and C, and to Mo of the surface; counted from free BuNH2's N bonded to 2 H and C; its sort is unchecked against measurements", "r²SCAN": 0.22, "RPBE": 0.08, "PBEsol": 0.23}, {"member": "bare W(110)", "note": "1s of N in BuNH2, bonded to 2 H and C, and to W of the surface; counted from free BuNH2's N bonded to 2 H and C; its sort is unchecked against measurements", "r²SCAN": 0.17, "RPBE": -0.01, "PBEsol": 0.14}, {"member": "bare TiN(100)", "note": "1s of N in BuNH2, bonded to 2 H and C, and to Ti of the surface; counted from free BuNH2's N bonded to 2 H and C; its own record has a doubt; its sort is unchecked against measurements. With a hole in every cell the work function is under 2 eV, so the species probably draws too many electrons.", "r²SCAN": -1.23, "RPBE": -1.37, "PBEsol": -1.2}, {"member": "hydroxylated α-Al₂O₃(0001), with 15.3 bridging OH per nm²", "note": "1s of N in BuNH2 (which has no bond to the surface), bonded to 2 H and C; counted from free BuNH2's N bonded to 2 H and C", "r²SCAN": -0.89, "HSE06": -0.9, "PBEsol": -0.91}, {"member": "hydroxylated monoclinic HfO₂(-111), with 2.3 terminal OH and 2.3 bridging OH per nm²", "note": "1s of N in BuNH2, bonded to 2 H and C, and to Hf of the surface; counted from free BuNH2's N bonded to 2 H and C; its sort is unchecked against measurements", "r²SCAN": -0.2, "HSE06": -0.18, "PBEsol": -0.25}, {"member": "amorphous SiO₂ with 4.1 OH per nm²", "note": "1s of N in BuNH2 (which has no bond to the surface), bonded to 2 H and C; counted from free BuNH2's N bonded to 2 H and C; its sort is unchecked against measurements", "r²SCAN": 0.4, "HSE06": 0.37, "PBEsol": 0.34}, {"member": "α-cristobalite SiO₂(101) with 4.9 single silanols per nm²", "note": "1s of N in BuNH2 (which has no bond to the surface), bonded to 2 H and C; counted from free BuNH2's N bonded to 2 H and C; its sort is unchecked against measurements", "r²SCAN": 0.58, "HSE06": 0.57, "PBEsol": 0.55}, {"member": "α-cristobalite SiO₂(101) with 2.4 OSiMe₃ and 2.4 OH per nm²", "note": "1s of N in BuNH2 (which has no bond to the surface), bonded to 2 H and C; counted from free BuNH2's N bonded to 2 H and C; its sort is unchecked against measurements", "r²SCAN": -0.63, "HSE06": -0.65, "PBEsol": -0.68}], "agreement": {"margin": 0.1, "all methods": {"on_each_member's_sign": {"agree": 7, "disagree": 0, "too_close_to_tell": 6}, "on_each_pair's_order": {"agree": 67, "disagree": 0, "too_close_to_tell": 11}}, "PBEsol against r²SCAN": {"on_each_member's_sign": {"agree": 9, "disagree": 0, "too_close_to_tell": 4}, "on_each_pair's_order": {"agree": 67, "disagree": 0, "too_close_to_tell": 11}, "mean_difference": 0.00538, "mean_absolute_difference_as_percent_of_the_mean_size": 11.5, "mean_absolute_difference_in_changes_between_members_as_percent_of_their_mean_size": 10.6}, "RPBE against r²SCAN": {"on_each_member's_sign": {"agree": 4, "disagree": 0, "too_close_to_tell": 4}, "on_each_pair's_order": {"agree": 22, "disagree": 0, "too_close_to_tell": 6}, "mean_difference": -0.146, "mean_absolute_difference_as_percent_of_the_mean_size": 56.5, "mean_absolute_difference_in_changes_between_members_as_percent_of_their_mean_size": 8.7}, "HSE06 against r²SCAN": {"on_each_member's_sign": {"agree": 5, "disagree": 0}, "on_each_pair's_order": {"agree": 10, "disagree": 0}, "mean_difference": -0.01, "mean_absolute_difference_as_percent_of_the_mean_size": 3.3, "mean_absolute_difference_in_changes_between_members_as_percent_of_their_mean_size": 2.8}}}, {"quantity": "C 1s binding energy from the Fermi level, in eV", "methods_and_checks": ["Plane-wave PAW DFT in VASP 6.6.1, as the difference of total energies with and without a core hole, corrected on a surface for the hole's periodic images. Each functional takes the same structure, which r²SCAN+rVV10 in our DFT code relaxed, mostly from a learned potential's proposal. Each element's binding energies are tied to one measured line, so the functionals' agreement on their size shows little, and it's their changes between members that test them. The runs have a frozen core, and on our test molecules r²SCAN's 2p shifts of Al, Si, P and S were on average 6 to 7% larger than all-electron PySCF's, by up to 0.6 eV, and some metals' were off by as large a share or more. A small shift whose initial- and final-state parts nearly cancel can be off by a larger one. A member with unlike atoms of an element gives the sort that its note names. Unless the quantity names an element, that atom can be of another element from one member to the next, as the one that binds comes first. Outside metals each face has its own zero, its vacuum level, so a change of binding energy between faces includes that of their potentials, and spectra wouldn't show it as it stands. Members can differ in their site and coverage, and their own records have the known errors."], "members": [{"member": "bare Cu(111)", "note": "1s of C in BuNH2, bonded to 2 H, N and C; its own record has a doubt; its sort is unchecked against measurements. With a hole in every cell the work function is under 2 eV, so the species probably draws too many electrons.", "r²SCAN": 285.98, "RPBE": 285.97, "PBEsol": 285.89}, {"member": "bare Co(0001)", "note": "1s of C in BuNH2, bonded to 2 H, N and C; its own record has a doubt; its sort is unchecked against measurements. With a hole in every cell the work function is under 2 eV, so the species probably draws too many electrons.", "r²SCAN": 285.92, "RPBE": 285.97, "PBEsol": 285.89}, {"member": "bare Ru(0001)", "note": "1s of C in BuNH2, bonded to 2 H, N and C; its sort is unchecked against measurements", "r²SCAN": 285.92, "RPBE": 285.88, "PBEsol": 285.81}, {"member": "Ru(0001), with a quarter layer of O in hcp hollows (2×2)", "note": "1s of C in BuNH2, bonded to 2 H, N and C; its sort is unchecked against measurements", "r²SCAN": 285.61, "RPBE": 285.64, "PBEsol": 285.56}, {"member": "bare Mo(110)", "note": "1s of C in BuNH2, bonded to 2 H, N and C; its sort is unchecked against measurements", "r²SCAN": 286.1, "RPBE": 286.04, "PBEsol": 285.99}, {"member": "Mo(110), with half a layer of O in threefold hollows (2×1)", "note": "1s of C in BuNH2, bonded to 2 H, N and C; its sort is unchecked against measurements", "r²SCAN": 285.89, "RPBE": 285.9, "PBEsol": 285.84}, {"member": "bare W(110)", "note": "1s of C in BuNH2, bonded to 2 H, N and C; its sort is unchecked against measurements", "r²SCAN": 285.98, "RPBE": 285.95, "PBEsol": 285.92}, {"member": "bare TiN(100)", "note": "1s of C in BuNH2, bonded to 2 H, N and C; its own record has a doubt; its sort is unchecked against measurements. With a hole in every cell the work function is under 2 eV, so the species probably draws too many electrons.", "r²SCAN": 287.46, "RPBE": 287.29, "PBEsol": 287.29}], "agreement": {"margin": 0.1, "all methods": {"on_each_member's_sign": {"agree": 8, "disagree": 0}, "on_each_pair's_order": {"agree": 15, "disagree": 0, "too_close_to_tell": 13}}, "RPBE against r²SCAN": {"on_each_member's_sign": {"agree": 8, "disagree": 0}, "on_each_pair's_order": {"agree": 15, "disagree": 0, "too_close_to_tell": 13}, "mean_difference": -0.0275, "mean_absolute_difference_as_percent_of_the_mean_size": 0.0, "mean_absolute_difference_in_changes_between_members_as_percent_of_their_mean_size": 15.2}, "PBEsol against r²SCAN": {"on_each_member's_sign": {"agree": 8, "disagree": 0}, "on_each_pair's_order": {"agree": 15, "disagree": 0, "too_close_to_tell": 13}, "mean_difference": -0.0838, "mean_absolute_difference_as_percent_of_the_mean_size": 0.0, "mean_absolute_difference_in_changes_between_members_as_percent_of_their_mean_size": 10.5}}}, {"quantity": "shift from free BuNH2's C bonded to 2 H, N and C, in eV", "methods_and_checks": ["Plane-wave PAW DFT in VASP 6.6.1, as the difference of total energies with and without a core hole, corrected on a surface for the hole's periodic images. Each functional takes the same structure, which r²SCAN+rVV10 in our DFT code relaxed, mostly from a learned potential's proposal. Each element's binding energies are tied to one measured line, so the functionals' agreement on their size shows little, and it's their changes between members that test them. The runs have a frozen core, and on our test molecules r²SCAN's 2p shifts of Al, Si, P and S were on average 6 to 7% larger than all-electron PySCF's, by up to 0.6 eV, and some metals' were off by as large a share or more. A small shift whose initial- and final-state parts nearly cancel can be off by a larger one. A member with unlike atoms of an element gives the sort that its note names. Unless the quantity names an element, that atom can be of another element from one member to the next, as the one that binds comes first. Outside metals each face has its own zero, its vacuum level, so a change of binding energy between faces includes that of their potentials, and spectra wouldn't show it as it stands. Members can differ in their site and coverage, and their own records have the known errors."], "members": [{"member": "bare Cu(111)", "note": "1s of C in BuNH2, bonded to 2 H, N and C; counted from free BuNH2's C bonded to 2 H, N and C; its own record has a doubt; its sort is unchecked against measurements. With a hole in every cell the work function is under 2 eV, so the species probably draws too many electrons.", "r²SCAN": -0.44, "RPBE": -0.62, "PBEsol": -0.49}, {"member": "bare Co(0001)", "note": "1s of C in BuNH2, bonded to 2 H, N and C; counted from free BuNH2's C bonded to 2 H, N and C; its own record has a doubt; its sort is unchecked against measurements. With a hole in every cell the work function is under 2 eV, so the species probably draws too many electrons.", "r²SCAN": -0.33, "RPBE": -0.45, "PBEsol": -0.31}, {"member": "bare Ru(0001)", "note": "1s of C in BuNH2, bonded to 2 H, N and C; counted from free BuNH2's C bonded to 2 H, N and C; its sort is unchecked against measurements", "r²SCAN": -0.29, "RPBE": -0.46, "PBEsol": -0.32}, {"member": "Ru(0001), with a quarter layer of O in hcp hollows (2×2)", "note": "1s of C in BuNH2, bonded to 2 H, N and C; counted from free BuNH2's C bonded to 2 H, N and C; its sort is unchecked against measurements", "r²SCAN": -0.45, "RPBE": -0.54, "PBEsol": -0.44}, {"member": "bare Mo(110)", "note": "1s of C in BuNH2, bonded to 2 H, N and C; counted from free BuNH2's C bonded to 2 H, N and C; its sort is unchecked against measurements", "r²SCAN": -0.53, "RPBE": -0.72, "PBEsol": -0.58}, {"member": "Mo(110), with half a layer of O in threefold hollows (2×1)", "note": "1s of C in BuNH2, bonded to 2 H, N and C; counted from free BuNH2's C bonded to 2 H, N and C; its sort is unchecked against measurements", "r²SCAN": -0.28, "RPBE": -0.4, "PBEsol": -0.31}, {"member": "bare W(110)", "note": "1s of C in BuNH2, bonded to 2 H, N and C; counted from free BuNH2's C bonded to 2 H, N and C; its sort is unchecked against measurements", "r²SCAN": -0.37, "RPBE": -0.57, "PBEsol": -0.47}, {"member": "bare TiN(100)", "note": "1s of C in BuNH2, bonded to 2 H, N and C; counted from free BuNH2's C bonded to 2 H, N and C; its own record has a doubt; its sort is unchecked against measurements. With a hole in every cell the work function is under 2 eV, so the species probably draws too many electrons.", "r²SCAN": -1.1, "RPBE": -1.28, "PBEsol": -1.11}, {"member": "hydroxylated α-Al₂O₃(0001), with 15.3 bridging OH per nm²", "note": "1s of C in BuNH2 (which has no bond to the surface), bonded to 2 H, N and C; counted from free BuNH2's C bonded to 2 H, N and C", "r²SCAN": -0.89, "HSE06": -0.89, "PBEsol": -0.94}, {"member": "hydroxylated monoclinic HfO₂(-111), with 2.3 terminal OH and 2.3 bridging OH per nm²", "note": "1s of C in BuNH2, bonded to 2 H, N and C; counted from free BuNH2's C bonded to 2 H, N and C; its sort is unchecked against measurements", "r²SCAN": -0.22, "HSE06": -0.19, "PBEsol": -0.29}, {"member": "amorphous SiO₂ with 4.1 OH per nm²", "note": "1s of C in BuNH2 (which has no bond to the surface), bonded to 2 H, N and C; counted from free BuNH2's C bonded to 2 H, N and C; its sort is unchecked against measurements", "r²SCAN": 0.1, "HSE06": 0.11, "PBEsol": 0.04}, {"member": "α-cristobalite SiO₂(101) with 4.9 single silanols per nm²", "note": "1s of C in BuNH2 (which has no bond to the surface), bonded to 2 H, N and C; counted from free BuNH2's C bonded to 2 H, N and C; its sort is unchecked against measurements", "r²SCAN": 0.05, "HSE06": 0.06, "PBEsol": 0.0}, {"member": "α-cristobalite SiO₂(101) with 2.4 OSiMe₃ and 2.4 OH per nm²", "note": "1s of C in BuNH2 (which has no bond to the surface), bonded to 2 H, N and C; counted from free BuNH2's C bonded to 2 H, N and C; its sort is unchecked against measurements", "r²SCAN": -0.74, "HSE06": -0.74, "PBEsol": -0.8}], "agreement": {"margin": 0.1, "all methods": {"on_each_member's_sign": {"agree": 11, "disagree": 0, "too_close_to_tell": 2}, "on_each_pair's_order": {"agree": 61, "disagree": 0, "too_close_to_tell": 17}}, "PBEsol against r²SCAN": {"on_each_member's_sign": {"agree": 11, "disagree": 0, "too_close_to_tell": 2}, "on_each_pair's_order": {"agree": 63, "disagree": 0, "too_close_to_tell": 15}, "mean_difference": -0.0408, "mean_absolute_difference_as_percent_of_the_mean_size": 10.2, "mean_absolute_difference_in_changes_between_members_as_percent_of_their_mean_size": 9.6}, "RPBE against r²SCAN": {"on_each_member's_sign": {"agree": 8, "disagree": 0}, "on_each_pair's_order": {"agree": 15, "disagree": 0, "too_close_to_tell": 13}, "mean_difference": -0.156, "mean_absolute_difference_as_percent_of_the_mean_size": 33.0, "mean_absolute_difference_in_changes_between_members_as_percent_of_their_mean_size": 17.8}, "HSE06 against r²SCAN": {"on_each_member's_sign": {"agree": 3, "disagree": 0, "too_close_to_tell": 2}, "on_each_pair's_order": {"agree": 9, "disagree": 0, "too_close_to_tell": 1}, "mean_difference": 0.01, "mean_absolute_difference_as_percent_of_the_mean_size": 2.5, "mean_absolute_difference_in_changes_between_members_as_percent_of_their_mean_size": 2.5}}}, {"quantity": "shift from free BuNH2's C bonded to 2 H and 2 C, in eV", "methods_and_checks": ["Plane-wave PAW DFT in VASP 6.6.1, as the difference of total energies with and without a core hole, corrected on a surface for the hole's periodic images. Each functional takes the same structure, which r²SCAN+rVV10 in our DFT code relaxed, mostly from a learned potential's proposal. Each element's binding energies are tied to one measured line, so the functionals' agreement on their size shows little, and it's their changes between members that test them. The runs have a frozen core, and on our test molecules r²SCAN's 2p shifts of Al, Si, P and S were on average 6 to 7% larger than all-electron PySCF's, by up to 0.6 eV, and some metals' were off by as large a share or more. A small shift whose initial- and final-state parts nearly cancel can be off by a larger one. A member with unlike atoms of an element gives the sort that its note names. Unless the quantity names an element, that atom can be of another element from one member to the next, as the one that binds comes first. Outside metals each face has its own zero, its vacuum level, so a change of binding energy between faces includes that of their potentials, and spectra wouldn't show it as it stands. Members can differ in their site and coverage, and their own records have the known errors."], "members": [{"member": "bare Cu(111)", "note": "1s of C in BuNH2, bonded to 2 H and 2 C; counted from free BuNH2's C bonded to 2 H and 2 C (the one at 290.58 eV in r²SCAN, 1.52 and 1.52 Å from its heavy neighbours); its own record has a doubt; its sort is unchecked against measurements. With a hole in every cell the work function is under 2 eV, so the species probably draws too many electrons. Of its like atoms that share a line, only the one with the hole gives the shift. They differ in the gas, so a step to another member can include a change of atom.", "r²SCAN": -0.62, "RPBE": -0.76, "PBEsol": -0.68}, {"member": "bare Co(0001)", "note": "1s of C in BuNH2, bonded to 2 H and 2 C; counted from free BuNH2's C bonded to 2 H and 2 C (the one at 290.58 eV in r²SCAN, 1.52 and 1.52 Å from its heavy neighbours); its own record has a doubt; its sort is unchecked against measurements. With a hole in every cell the work function is under 2 eV, so the species probably draws too many electrons. Of its like atoms that share a line, only the one with the hole gives the shift. They differ in the gas, so a step to another member can include a change of atom.", "r²SCAN": -0.6, "RPBE": -0.71, "PBEsol": -0.6}, {"member": "bare Ru(0001)", "note": "1s of C in BuNH2, bonded to 2 H and 2 C; counted from free BuNH2's C bonded to 2 H and 2 C (the one at 290.58 eV in r²SCAN, 1.52 and 1.52 Å from its heavy neighbours); its sort is unchecked against measurements. Of its like atoms that share a line, only the one with the hole gives the shift. They differ in the gas, so a step to another member can include a change of atom.", "r²SCAN": -0.71, "RPBE": -0.86, "PBEsol": -0.75}, {"member": "Ru(0001), with a quarter layer of O in hcp hollows (2×2)", "note": "1s of C in BuNH2, bonded to 2 H and 2 C; counted from free BuNH2's C bonded to 2 H and 2 C (the one at 290.58 eV in r²SCAN, 1.52 and 1.52 Å from its heavy neighbours); its own record has a doubt; its sort is unchecked against measurements. With a hole in every cell the work function is under 2 eV, so the species probably draws too many electrons. Of its like atoms that share a line, only the one with the hole gives the shift. They differ in the gas, so a step to another member can include a change of atom.", "r²SCAN": -0.51, "RPBE": -0.54, "PBEsol": -0.52}, {"member": "bare Mo(110)", "note": "1s of C in BuNH2, bonded to 2 H and 2 C; the mean of 1 at -0.76 and 1 at -0.71 in r²SCAN; counted from free BuNH2's C bonded to 2 H and 2 C (the one at 290.58 eV in r²SCAN, 1.52 and 1.52 Å from its heavy neighbours) and free BuNH2's C bonded to 2 H and 2 C (the one at 290.38 eV in r²SCAN, 1.52 and 1.53 Å from its heavy neighbours); its own record has a doubt; its sort is unchecked against measurements. With a hole in every cell the work function is under 2 eV, so the species probably draws too many electrons.", "r²SCAN": -0.73, "RPBE": -0.9, "PBEsol": -0.77}, {"member": "Mo(110), with half a layer of O in threefold hollows (2×1)", "note": "1s of C in BuNH2, bonded to 2 H and 2 C; counted from free BuNH2's C bonded to 2 H and 2 C (the one at 290.58 eV in r²SCAN, 1.52 and 1.52 Å from its heavy neighbours); its own record has a doubt; its sort is unchecked against measurements. With a hole in every cell the work function is under 2 eV, so the species probably draws too many electrons. Of its like atoms that share a line, only the one with the hole gives the shift. They differ in the gas, so a step to another member can include a change of atom.", "r²SCAN": -0.39, "RPBE": -0.41, "PBEsol": -0.41}, {"member": "bare W(110)", "note": "1s of C in BuNH2, bonded to 2 H and 2 C; the mean of 1 at -0.62 and 1 at -0.57 in r²SCAN; counted from free BuNH2's C bonded to 2 H and 2 C (the one at 290.58 eV in r²SCAN, 1.52 and 1.52 Å from its heavy neighbours) and free BuNH2's C bonded to 2 H and 2 C (the one at 290.38 eV in r²SCAN, 1.52 and 1.53 Å from its heavy neighbours); its sort is unchecked against measurements", "r²SCAN": -0.59, "RPBE": -0.77, "PBEsol": -0.69}, {"member": "bare TiN(100)", "note": "1s of C in BuNH2, bonded to 2 H and 2 C; counted from free BuNH2's C bonded to 2 H and 2 C (the one at 290.58 eV in r²SCAN, 1.52 and 1.52 Å from its heavy neighbours); its own record has a doubt; its sort is unchecked against measurements. With a hole in every cell the work function is under 2 eV, so the species probably draws too many electrons. Of its like atoms that share a line, only the one with the hole gives the shift. They differ in the gas, so a step to another member can include a change of atom.", "r²SCAN": -1.32, "RPBE": -1.48, "PBEsol": -1.35}, {"member": "hydroxylated α-Al₂O₃(0001), with 15.3 bridging OH per nm²", "note": "1s of C in BuNH2 (which has no bond to the surface), bonded to 2 H and 2 C; counted from free BuNH2's C bonded to 2 H and 2 C (the one at 290.38 eV in r²SCAN, 1.52 and 1.53 Å from its heavy neighbours). Of its like atoms that share a line, only the one with the hole gives the shift. They differ in the gas, so a step to another member can include a change of atom.", "r²SCAN": -0.83, "HSE06": -0.84, "PBEsol": -0.87}, {"member": "hydroxylated monoclinic HfO₂(-111), with 2.3 terminal OH and 2.3 bridging OH per nm²", "note": "1s of C in BuNH2, bonded to 2 H and 2 C; counted from free BuNH2's C bonded to 2 H and 2 C (the one at 290.58 eV in r²SCAN, 1.52 and 1.52 Å from its heavy neighbours); its sort is unchecked against measurements. Of its like atoms that share a line, only the one with the hole gives the shift. They differ in the gas, so a step to another member can include a change of atom.", "r²SCAN": -0.37, "HSE06": -0.36, "PBEsol": -0.44}, {"member": "amorphous SiO₂ with 4.1 OH per nm²", "note": "1s of C in BuNH2 (which has no bond to the surface), bonded to 2 H and 2 C; counted from free BuNH2's C bonded to 2 H and 2 C (the one at 290.58 eV in r²SCAN, 1.52 and 1.52 Å from its heavy neighbours); its sort is unchecked against measurements. Of its like atoms that share a line, only the one with the hole gives the shift. They differ in the gas, so a step to another member can include a change of atom.", "r²SCAN": -0.71, "HSE06": -0.71, "PBEsol": -0.77}, {"member": "α-cristobalite SiO₂(101) with 4.9 single silanols per nm²", "note": "1s of C in BuNH2 (which has no bond to the surface), bonded to 2 H and 2 C; counted from free BuNH2's C bonded to 2 H and 2 C (the one at 290.58 eV in r²SCAN, 1.52 and 1.52 Å from its heavy neighbours); its sort is unchecked against measurements. Of its like atoms that share a line, only the one with the hole gives the shift. They differ in the gas, so a step to another member can include a change of atom.", "r²SCAN": -0.35, "HSE06": -0.36, "PBEsol": -0.4}, {"member": "α-cristobalite SiO₂(101) with 2.4 OSiMe₃ and 2.4 OH per nm²", "note": "1s of C in BuNH2 (which has no bond to the surface), bonded to 2 H and 2 C; counted from free BuNH2's C bonded to 2 H and 2 C (the one at 290.38 eV in r²SCAN, 1.52 and 1.53 Å from its heavy neighbours); its sort is unchecked against measurements. Of its like atoms that share a line, only the one with the hole gives the shift. They differ in the gas, so a step to another member can include a change of atom.", "r²SCAN": -0.72, "HSE06": -0.73, "PBEsol": -0.77}], "agreement": {"margin": 0.1, "all methods": {"on_each_member's_sign": {"agree": 13, "disagree": 0}, "on_each_pair's_order": {"agree": 52, "disagree": 0, "too_close_to_tell": 26}}, "PBEsol against r²SCAN": {"on_each_member's_sign": {"agree": 13, "disagree": 0}, "on_each_pair's_order": {"agree": 52, "disagree": 0, "too_close_to_tell": 26}, "mean_difference": -0.0438, "mean_absolute_difference_as_percent_of_the_mean_size": 6.7, "mean_absolute_difference_in_changes_between_members_as_percent_of_their_mean_size": 11.3}, "RPBE against r²SCAN": {"on_each_member's_sign": {"agree": 8, "disagree": 0}, "on_each_pair's_order": {"agree": 20, "disagree": 0, "too_close_to_tell": 8}, "mean_difference": -0.12, "mean_absolute_difference_as_percent_of_the_mean_size": 17.6, "mean_absolute_difference_in_changes_between_members_as_percent_of_their_mean_size": 24.8}, "HSE06 against r²SCAN": {"on_each_member's_sign": {"agree": 5, "disagree": 0}, "on_each_pair's_order": {"agree": 8, "disagree": 0, "too_close_to_tell": 2}, "mean_difference": -0.004, "mean_absolute_difference_as_percent_of_the_mean_size": 1.3, "mean_absolute_difference_in_changes_between_members_as_percent_of_their_mean_size": 3.8}}}, {"quantity": "shift from free BuNH2's C bonded to 3 H and C, in eV", "methods_and_checks": ["Plane-wave PAW DFT in VASP 6.6.1, as the difference of total energies with and without a core hole, corrected on a surface for the hole's periodic images. Each functional takes the same structure, which r²SCAN+rVV10 in our DFT code relaxed, mostly from a learned potential's proposal. Each element's binding energies are tied to one measured line, so the functionals' agreement on their size shows little, and it's their changes between members that test them. The runs have a frozen core, and on our test molecules r²SCAN's 2p shifts of Al, Si, P and S were on average 6 to 7% larger than all-electron PySCF's, by up to 0.6 eV, and some metals' were off by as large a share or more. A small shift whose initial- and final-state parts nearly cancel can be off by a larger one. A member with unlike atoms of an element gives the sort that its note names. Unless the quantity names an element, that atom can be of another element from one member to the next, as the one that binds comes first. Outside metals each face has its own zero, its vacuum level, so a change of binding energy between faces includes that of their potentials, and spectra wouldn't show it as it stands. Members can differ in their site and coverage, and their own records have the known errors."], "members": [{"member": "bare Cu(111)", "note": "1s of C in BuNH2, bonded to 3 H and C; counted from free BuNH2's C bonded to 3 H and C; its own record has a doubt; its sort is unchecked against measurements. With a hole in every cell the work function is under 2 eV, so the species probably draws too many electrons.", "r²SCAN": -0.77, "RPBE": -0.9, "PBEsol": -0.82}, {"member": "bare Co(0001)", "note": "1s of C in BuNH2, bonded to 3 H and C; counted from free BuNH2's C bonded to 3 H and C; its own record has a doubt; its sort is unchecked against measurements. With a hole in every cell the work function is under 2 eV, so the species probably draws too many electrons.", "r²SCAN": -0.77, "RPBE": -0.87, "PBEsol": -0.77}, {"member": "bare Ru(0001)", "note": "1s of C in BuNH2, bonded to 3 H and C; counted from free BuNH2's C bonded to 3 H and C; its sort is unchecked against measurements", "r²SCAN": -0.93, "RPBE": -1.07, "PBEsol": -0.97}, {"member": "Ru(0001), with a quarter layer of O in hcp hollows (2×2)", "note": "1s of C in BuNH2, bonded to 3 H and C; counted from free BuNH2's C bonded to 3 H and C; its own record has a doubt; its sort is unchecked against measurements. With a hole in every cell the work function is under 2 eV, so the species probably draws too many electrons.", "r²SCAN": -0.7, "RPBE": -0.74, "PBEsol": -0.73}, {"member": "bare Mo(110)", "note": "1s of C in BuNH2, bonded to 3 H and C; counted from free BuNH2's C bonded to 3 H and C; its own record has a doubt; its sort is unchecked against measurements. With a hole in every cell the work function is under 2 eV, so the species probably draws too many electrons.", "r²SCAN": -0.96, "RPBE": -1.1, "PBEsol": -0.99}, {"member": "Mo(110), with half a layer of O in threefold hollows (2×1)", "note": "1s of C in BuNH2, bonded to 3 H and C; counted from free BuNH2's C bonded to 3 H and C; its own record has a doubt; its sort is unchecked against measurements. With a hole in every cell the work function is under 2 eV, so the species probably draws too many electrons.", "r²SCAN": -0.71, "RPBE": -0.78, "PBEsol": -0.74}, {"member": "bare W(110)", "note": "1s of C in BuNH2, bonded to 3 H and C; counted from free BuNH2's C bonded to 3 H and C; its own record has a doubt; its sort is unchecked against measurements. With a hole in every cell the work function is under 2 eV, so the species probably draws too many electrons.", "r²SCAN": -0.77, "RPBE": -0.94, "PBEsol": -0.88}, {"member": "bare TiN(100)", "note": "1s of C in BuNH2, bonded to 3 H and C; counted from free BuNH2's C bonded to 3 H and C; its own record has a doubt; its sort is unchecked against measurements. With a hole in every cell the work function is under 2 eV, so the species probably draws too many electrons.", "r²SCAN": -1.51, "RPBE": -1.7, "PBEsol": -1.54}, {"member": "hydroxylated α-Al₂O₃(0001), with 15.3 bridging OH per nm²", "note": "1s of C in BuNH2 (which has no bond to the surface), bonded to 3 H and C; counted from free BuNH2's C bonded to 3 H and C", "r²SCAN": -0.83, "HSE06": -0.83, "PBEsol": -0.88}, {"member": "hydroxylated monoclinic HfO₂(-111), with 2.3 terminal OH and 2.3 bridging OH per nm²", "note": "1s of C in BuNH2, bonded to 3 H and C; counted from free BuNH2's C bonded to 3 H and C; its sort is unchecked against measurements", "r²SCAN": -0.42, "HSE06": -0.41, "PBEsol": -0.49}, {"member": "amorphous SiO₂ with 4.1 OH per nm²", "note": "1s of C in BuNH2 (which has no bond to the surface), bonded to 3 H and C; counted from free BuNH2's C bonded to 3 H and C; its sort is unchecked against measurements", "r²SCAN": -1.07, "HSE06": -1.09, "PBEsol": -1.14}, {"member": "α-cristobalite SiO₂(101) with 4.9 single silanols per nm²", "note": "1s of C in BuNH2 (which has no bond to the surface), bonded to 3 H and C; counted from free BuNH2's C bonded to 3 H and C; its sort is unchecked against measurements", "r²SCAN": -0.3, "HSE06": -0.3, "PBEsol": -0.34}, {"member": "α-cristobalite SiO₂(101) with 2.4 OSiMe₃ and 2.4 OH per nm²", "note": "1s of C in BuNH2 (which has no bond to the surface), bonded to 3 H and C; counted from free BuNH2's C bonded to 3 H and C; its sort is unchecked against measurements", "r²SCAN": -0.49, "HSE06": -0.49, "PBEsol": -0.53}], "agreement": {"margin": 0.1, "all methods": {"on_each_member's_sign": {"agree": 13, "disagree": 0}, "on_each_pair's_order": {"agree": 61, "disagree": 0, "too_close_to_tell": 17}}, "PBEsol against r²SCAN": {"on_each_member's_sign": {"agree": 13, "disagree": 0}, "on_each_pair's_order": {"agree": 61, "disagree": 0, "too_close_to_tell": 17}, "mean_difference": -0.0454, "mean_absolute_difference_as_percent_of_the_mean_size": 5.8, "mean_absolute_difference_in_changes_between_members_as_percent_of_their_mean_size": 8.4}, "RPBE against r²SCAN": {"on_each_member's_sign": {"agree": 8, "disagree": 0}, "on_each_pair's_order": {"agree": 17, "disagree": 0, "too_close_to_tell": 11}, "mean_difference": -0.123, "mean_absolute_difference_as_percent_of_the_mean_size": 13.8, "mean_absolute_difference_in_changes_between_members_as_percent_of_their_mean_size": 22.7}, "HSE06 against r²SCAN": {"on_each_member's_sign": {"agree": 5, "disagree": 0}, "on_each_pair's_order": {"agree": 9, "disagree": 0, "too_close_to_tell": 1}, "mean_difference": -0.002, "mean_absolute_difference_as_percent_of_the_mean_size": 1.0, "mean_absolute_difference_in_changes_between_members_as_percent_of_their_mean_size": 3.1}}}, {"quantity": "shift from the substrate's own line, of a surface atom that the species has changed, in eV", "methods_and_checks": ["Plane-wave PAW DFT in VASP 6.6.1, as the difference of total energies with and without a core hole, corrected on a surface for the hole's periodic images. Each functional takes the same structure, which r²SCAN+rVV10 in our DFT code relaxed, mostly from a learned potential's proposal. Each element's binding energies are tied to one measured line, so the functionals' agreement on their size shows little, and it's their changes between members that test them. The runs have a frozen core, and on our test molecules r²SCAN's 2p shifts of Al, Si, P and S were on average 6 to 7% larger than all-electron PySCF's, by up to 0.6 eV, and some metals' were off by as large a share or more. A small shift whose initial- and final-state parts nearly cancel can be off by a larger one. A member with unlike atoms of an element gives the sort that its note names. Unless the quantity names an element, that atom can be of another element from one member to the next, as the one that binds comes first. Outside metals each face has its own zero, its vacuum level, so a change of binding energy between faces includes that of their potentials, and spectra wouldn't show it as it stands. Members can differ in their site and coverage, and their own records have the known errors."], "members": [{"member": "bare Cu(111)", "note": "2p3/2 of surface Cu bonded to 9 Cu, and to N of the species; its sort is unchecked against measurements", "r²SCAN": -0.3, "RPBE": -0.29, "PBEsol": -0.28}, {"member": "bare Co(0001)", "note": "2p3/2 of surface Co bonded to 9 Co, and to N of the species; its own record has a doubt; its sort is unchecked against measurements", "r²SCAN": -0.08, "RPBE": -0.11, "PBEsol": -0.11}, {"member": "bare Ru(0001)", "note": "3d5/2 of surface Ru bonded to 9 Ru, and to N of the species; its sort is unchecked against measurements", "r²SCAN": -0.16, "RPBE": -0.16, "PBEsol": -0.14}, {"member": "Ru(0001), with a quarter layer of O in hcp hollows (2×2)", "note": "3d5/2 of surface Ru bonded to 9 Ru, and to N of the species; its sort is unchecked against measurements", "r²SCAN": -0.29, "RPBE": -0.27, "PBEsol": -0.25}, {"member": "bare Mo(110)", "note": "3d5/2 of surface Mo bonded to 10 Mo, and to N of the species; its sort is unchecked against measurements", "r²SCAN": -0.05, "RPBE": -0.09, "PBEsol": -0.08}, {"member": "Mo(110), with half a layer of O in threefold hollows (2×1)", "note": "3d5/2 of surface Mo bonded to O and 10 Mo, and to N of the species; its sort is unchecked against measurements", "r²SCAN": 0.24, "RPBE": 0.19, "PBEsol": 0.19}, {"member": "bare W(110)", "note": "4f7/2 of surface W bonded to 10 W, and to N of the species; its sort is unchecked against measurements", "r²SCAN": -0.07, "RPBE": -0.08, "PBEsol": -0.07}, {"member": "bare TiN(100)", "note": "2p3/2 of surface Ti bonded to 5 N, and to N of the species; its sort is unchecked against measurements", "r²SCAN": 0.16, "RPBE": 0.12, "PBEsol": 0.12}, {"member": "hydroxylated monoclinic HfO₂(-111), with 2.3 terminal OH and 2.3 bridging OH per nm²", "note": "4f7/2 of surface Hf bonded to 6 O, and to N of the species; its sort is unchecked against measurements", "r²SCAN": 0.07, "HSE06": 0.08, "PBEsol": 0.06}], "agreement": {"margin": 0.1, "all methods": {"on_each_member's_sign": {"agree": 5, "disagree": 0, "too_close_to_tell": 4}, "on_each_pair's_order": {"agree": 27, "disagree": 0, "too_close_to_tell": 9}}, "PBEsol against r²SCAN": {"on_each_member's_sign": {"agree": 5, "disagree": 0, "too_close_to_tell": 4}, "on_each_pair's_order": {"agree": 27, "disagree": 0, "too_close_to_tell": 9}, "mean_difference": -0.00889, "mean_absolute_difference_as_percent_of_the_mean_size": 16.9, "mean_absolute_difference_in_changes_between_members_as_percent_of_their_mean_size": 16.7}, "RPBE against r²SCAN": {"on_each_member's_sign": {"agree": 5, "disagree": 0, "too_close_to_tell": 3}, "on_each_pair's_order": {"agree": 20, "disagree": 0, "too_close_to_tell": 8}, "mean_difference": -0.0175, "mean_absolute_difference_as_percent_of_the_mean_size": 14.8, "mean_absolute_difference_in_changes_between_members_as_percent_of_their_mean_size": 13.8}}}, {"quantity": "N 1s binding energy from the clean face's vacuum level, in eV", "methods_and_checks": ["Plane-wave PAW DFT in VASP 6.6.1, as the difference of total energies with and without a core hole, corrected on a surface for the hole's periodic images. Each functional takes the same structure, which r²SCAN+rVV10 in our DFT code relaxed, mostly from a learned potential's proposal. Each element's binding energies are tied to one measured line, so the functionals' agreement on their size shows little, and it's their changes between members that test them. The runs have a frozen core, and on our test molecules r²SCAN's 2p shifts of Al, Si, P and S were on average 6 to 7% larger than all-electron PySCF's, by up to 0.6 eV, and some metals' were off by as large a share or more. A small shift whose initial- and final-state parts nearly cancel can be off by a larger one. A member with unlike atoms of an element gives the sort that its note names. Unless the quantity names an element, that atom can be of another element from one member to the next, as the one that binds comes first. Outside metals each face has its own zero, its vacuum level, so a change of binding energy between faces includes that of their potentials, and spectra wouldn't show it as it stands. Members can differ in their site and coverage, and their own records have the known errors."], "members": [{"member": "hydroxylated α-Al₂O₃(0001), with 15.3 bridging OH per nm²", "note": "1s of N in BuNH2 (which has no bond to the surface), bonded to 2 H and C", "r²SCAN": 403.86, "HSE06": 403.89, "PBEsol": 403.88}, {"member": "hydroxylated monoclinic HfO₂(-111), with 2.3 terminal OH and 2.3 bridging OH per nm²", "note": "1s of N in BuNH2, bonded to 2 H and C, and to Hf of the surface; its sort is unchecked against measurements", "r²SCAN": 404.56, "HSE06": 404.61, "PBEsol": 404.55}, {"member": "amorphous SiO₂ with 4.1 OH per nm²", "note": "1s of N in BuNH2 (which has no bond to the surface), bonded to 2 H and C; its sort is unchecked against measurements", "r²SCAN": 405.15, "HSE06": 405.16, "PBEsol": 405.14}, {"member": "α-cristobalite SiO₂(101) with 4.9 single silanols per nm²", "note": "1s of N in BuNH2 (which has no bond to the surface), bonded to 2 H and C; its sort is unchecked against measurements", "r²SCAN": 405.33, "HSE06": 405.35, "PBEsol": 405.35}, {"member": "α-cristobalite SiO₂(101) with 2.4 OSiMe₃ and 2.4 OH per nm²", "note": "1s of N in BuNH2 (which has no bond to the surface), bonded to 2 H and C; its sort is unchecked against measurements", "r²SCAN": 404.12, "HSE06": 404.13, "PBEsol": 404.12}], "agreement": {"margin": 0.1, "all methods": {"on_each_member's_sign": {"agree": 5, "disagree": 0}, "on_each_pair's_order": {"agree": 10, "disagree": 0}}, "HSE06 against r²SCAN": {"on_each_member's_sign": {"agree": 5, "disagree": 0}, "on_each_pair's_order": {"agree": 10, "disagree": 0}, "mean_difference": 0.024, "mean_absolute_difference_as_percent_of_the_mean_size": 0.0, "mean_absolute_difference_in_changes_between_members_as_percent_of_their_mean_size": 2.5}, "PBEsol against r²SCAN": {"on_each_member's_sign": {"agree": 5, "disagree": 0}, "on_each_pair's_order": {"agree": 10, "disagree": 0}, "mean_difference": 0.004, "mean_absolute_difference_as_percent_of_the_mean_size": 0.0, "mean_absolute_difference_in_changes_between_members_as_percent_of_their_mean_size": 2.3}}}, {"quantity": "C 1s binding energy from the clean face's vacuum level, in eV", "methods_and_checks": ["Plane-wave PAW DFT in VASP 6.6.1, as the difference of total energies with and without a core hole, corrected on a surface for the hole's periodic images. Each functional takes the same structure, which r²SCAN+rVV10 in our DFT code relaxed, mostly from a learned potential's proposal. Each element's binding energies are tied to one measured line, so the functionals' agreement on their size shows little, and it's their changes between members that test them. The runs have a frozen core, and on our test molecules r²SCAN's 2p shifts of Al, Si, P and S were on average 6 to 7% larger than all-electron PySCF's, by up to 0.6 eV, and some metals' were off by as large a share or more. A small shift whose initial- and final-state parts nearly cancel can be off by a larger one. A member with unlike atoms of an element gives the sort that its note names. Unless the quantity names an element, that atom can be of another element from one member to the next, as the one that binds comes first. Outside metals each face has its own zero, its vacuum level, so a change of binding energy between faces includes that of their potentials, and spectra wouldn't show it as it stands. Members can differ in their site and coverage, and their own records have the known errors."], "members": [{"member": "hydroxylated α-Al₂O₃(0001), with 15.3 bridging OH per nm²", "note": "1s of C in BuNH2 (which has no bond to the surface), bonded to 2 H, N and C", "r²SCAN": 290.38, "HSE06": 290.4, "PBEsol": 290.37}, {"member": "hydroxylated monoclinic HfO₂(-111), with 2.3 terminal OH and 2.3 bridging OH per nm²", "note": "1s of C in BuNH2, bonded to 2 H, N and C; its sort is unchecked against measurements", "r²SCAN": 291.04, "HSE06": 291.1, "PBEsol": 291.01}, {"member": "amorphous SiO₂ with 4.1 OH per nm²", "note": "1s of C in BuNH2 (which has no bond to the surface), bonded to 2 H, N and C; its sort is unchecked against measurements", "r²SCAN": 291.36, "HSE06": 291.4, "PBEsol": 291.34}, {"member": "α-cristobalite SiO₂(101) with 4.9 single silanols per nm²", "note": "1s of C in BuNH2 (which has no bond to the surface), bonded to 2 H, N and C; its sort is unchecked against measurements", "r²SCAN": 291.32, "HSE06": 291.35, "PBEsol": 291.31}, {"member": "α-cristobalite SiO₂(101) with 2.4 OSiMe₃ and 2.4 OH per nm²", "note": "1s of C in BuNH2 (which has no bond to the surface), bonded to 2 H, N and C; its sort is unchecked against measurements", "r²SCAN": 290.52, "HSE06": 290.55, "PBEsol": 290.51}], "agreement": {"margin": 0.1, "all methods": {"on_each_member's_sign": {"agree": 5, "disagree": 0}, "on_each_pair's_order": {"agree": 9, "disagree": 0, "too_close_to_tell": 1}}, "HSE06 against r²SCAN": {"on_each_member's_sign": {"agree": 5, "disagree": 0}, "on_each_pair's_order": {"agree": 9, "disagree": 0, "too_close_to_tell": 1}, "mean_difference": 0.036, "mean_absolute_difference_as_percent_of_the_mean_size": 0.0, "mean_absolute_difference_in_changes_between_members_as_percent_of_their_mean_size": 3.3}, "PBEsol against r²SCAN": {"on_each_member's_sign": {"agree": 5, "disagree": 0}, "on_each_pair's_order": {"agree": 9, "disagree": 0, "too_close_to_tell": 1}, "mean_difference": -0.016, "mean_absolute_difference_as_percent_of_the_mean_size": 0.0, "mean_absolute_difference_in_changes_between_members_as_percent_of_their_mean_size": 1.8}}}]}